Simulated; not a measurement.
{"formula": "HfZrO4", "space_group": "I4_1md", "property": "piezoelectric response", "method": {"name": "r²SCAN, from the Berry phases and stresses of strained cells, the Born charges and the vibrations at Γ, at 0 K", "program": "dft", "known_error": "In our tests of r²SCAN on three crystals like wurtzite, d₃₃ was 2 to 20% from the measured one, and a soft crystal's coefficients, or those whose electrons' and atoms' parts largely cancel, can be much further off."}, "notes": ["The coefficients are the independent ones of one domain, in Voigt's notation, with x along a and y in the plane of a and b. e is for a held strain, and d for a free crystal. Both change sign in the inverted crystal.", "The values leave out spin–orbit coupling.", "The remaining notes are on the crystal's structure and ground state.", "The gap in r²SCAN is typically 20 to 30% too narrow, by our tests."], "caution": "Some of these results are doubtful; see the notes after them.", "values": {"largest_longitudinal_e_C_per_m2": null, "largest_longitudinal_d_pC_per_N": null, "largest_shear_d_pC_per_N": null, "size_of_hydrostatic_d_pC_per_N": null, "largest_longitudinal_g_mV_m_per_N": null, "largest_thickness_coupling_k2_percent": null, "largest_shear_thickness_coupling_k2_percent": null, "largest_clamped_film_e31f_C_per_m2": null, "largest_harvesting_figure_GPa": null, "e_C_per_m2": null, "d_pC_per_N": null}, "structure": {"cell": {"a": 7.178, "c": 10.43}, "sites": [["Hf", "8b", 0, 0.2502, 0], ["Zr", "8b", 0, 0.2498, 0.499], ["O", "4a", 0, 0, 0.0969], ["O", "4a", 0, 0, 0.3484], ["O", "4a", 0, 0, 0.5986], ["O", "4a", 0, 0, 0.8471], ["O", "16c", 0.2482, 0.2511, 0.1512]], "relaxed_in": "r²SCAN", "starting_structure": "a calculated one from the Materials Project"}, "ground_state": {"method": "r²SCAN", "program": "dft", "energy_above_hull_meV_per_atom": 37, "magnetic_order": "none"}, "notes_on_the_results": {"notes": ["Those differ slightly, which adds to the error of any difference between the runs, and can by itself fail a check.", "The numbers that follow are only as calculated, and are too unsure to count as results. A small error in the forces would change the coefficients e by more than a quarter, mostly through the vibration at 76 cm⁻¹. That vibration's kinetic energy is 66% O and 32% Hf.", "Piezoelectric stress coefficients, with x along a and y in the plane of a and b: e₁₅ = 0.13, e₃₁ = 0.01 and e₃₃ = 0.01 C/m². Strain coefficients, for a free crystal, as calculated but too unsure to count: d₁₅ = 6.0, d₃₁ = 0.0 and d₃₃ = 0.0 pC/N.", "Elastic constants, with the atoms free and no field: C₁₁ = 385, C₁₂ = 238, C₁₃ = 67.2, C₃₃ = 307, C₄₄ = 22.7 and C₆₆ = 177 GPa.", "The longitudinal e is largest in size along any direction 54° from c, at +0.11 C/m². Of that, 0.00 comes from the electrons with the atoms held, and +0.11 from the atoms' shifts, to which the vibration at 76 cm⁻¹ (66% O and 32% Hf, by kinetic energy) gives +0.72.", "A plate's most nearly longitudinal thickness vibration has a coupling k² of under 0.1%, however the plate is cut. A shear thickness vibration's k² is up to 0.1%, with the normal along any direction normal to c. Its motion is along (x, y, z) = (0.00, 0.00, 1.00) if the normal lies along x, with an e of 0.13 C/m² in size and a stiffness at zero field of 22.7 GPa. The static permittivity along that normal is 103.", "A clamped film's transverse coefficient e₃₁,f is too unsure to count as a result, since a small error in the forces would change it by more than a quarter.", "The strain coefficients d are too unsure to count one by one, since together they would change by more than a quarter with C₁₁, C₂₂, … C₆₆ each 1 GPa stiffer and the vibrations stiffer by their likely error. Most of that change comes from the vibrations, the lowest of which is at 76 cm⁻¹. So stiffened, the largest longitudinal d would be 1.4 pC/N and the largest shear coefficient would be 3.5 pC/N. A plate's largest voltage coefficient g is less sensitive, and is 4.1 mV m/N in size, with the field along any direction 39° from c. The hydrostatic coefficient, which is the polarisation that an equal pressure on all sides gives, is less sensitive, and is 0.0 pC/N in size. For a field along the polar axis, in whichever sense gives the larger result, the least of the three principal strain coefficients is 0.0 pC/N. That is no further from zero than its error of 0.8 pC/N, so its sign isn't settled.", "Those oversensitive figures came out as follows: e₃₁,f 0.26 C/m², e₃₁,f²/ε 0.1 GPa, the largest longitudinal d 2.3 pC/N and the largest shear coefficient 6.0 pC/N.", "The remaining notes are on the crystal's structure and ground state.", "The crystal's relaxation began in space group Cm with 24 atoms in the primitive cell, and ended within 0.03 Å of the higher symmetry of space group I4_1md."]}, "run_times": {"this_property": ["r²SCAN DFPT Γ-point phonons, permittivity and Born charges with their ground state (24 atoms, 48 k-points, 96-point k-mesh for the field's response in a reduced basis): 49 min on 16 vCPUs (AMD EPYC).", "r²SCAN single point with Berry-phase polarisation (24 atoms, 4×4×4 k-mesh): 81 s on 4 vCPUs (AMD EPYC).", "r²SCAN single point with Berry-phase polarisation, 4 runs (24 atoms, 4×4×4 k-mesh): 33 to 37 s each on 4 vCPUs (AMD EPYC), summing to 2.3 min.", "r²SCAN single point with Berry-phase polarisation, 4 runs (24 atoms, 4×4×4 k-mesh): 15 to 20 s each on 16 vCPUs (AMD EPYC), summing to 74 s.", "Together these used 14 vCPU-hours."]}}